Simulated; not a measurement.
{"formula": "Li3(N2H4)(BH4)3", "space_group": "P2_1", "property": "Bader charges", "method": {"name": "r²SCAN, with Bader's analysis of the density", "program": "our DFT code", "known_error": "In our tests on over 100 crystals, our DFT code's and VASP's mean charges of an element differed by 0.01 e in the median, and by about 0.3 e at most, in perchlorates, where our DFT code's match a calculation with all the electrons."}, "notes": ["Sites are numbered by element in the order of the structure's list, and are given only where an element's atoms differ by 0.05 e or more.", "A Bader charge is not an oxidation state: in a salt it's usually smaller, and in an alloy it also counts how the atoms share the space.", "Our own script averages the atoms' charges, and gives any maximum of the density on a bond between two like atoms of a non-metal or metalloid to those atoms.", "The remaining notes are on the crystal's structure and ground state.", "The gap in r²SCAN is typically 20 to 30% too narrow, by our tests."], "caution": "The crystal's structure or ground state is in some doubt; see the notes after the results.", "structure": {"cell": {"a": 7.466, "b": 6.889, "c": 7.644, "beta": 92.42}, "sites": [["Li", "2a", 0.0859, 0, 0.3126], ["Li", "2a", 0.2965, 0.4988, 0.2072], ["Li", "2a", 0.3015, 0.2614, 0.7359], ["B", "2a", 0.1191, 0.3188, 0.4322], ["B", "2a", 0.1425, 0.471, 0.9206], ["B", "2a", 0.3855, 0.8592, 0.2595], ["N", "2a", 0.3001, 0.9724, 0.8049], ["N", "2a", 0.4538, 0.8698, 0.7402], ["H", "2a", 0.0085, 0.9045, 0.0859], ["H", "2a", 0.0299, 0.829, 0.5098], ["H", "2a", 0.1004, 0.2897, 0.2745], ["H", "2a", 0.148, 0.6114, 0.0161], ["H", "2a", 0.1881, 0.5246, 0.7761], ["H", "2a", 0.1863, 0.8953, 0.7751], ["H", "2a", 0.2044, 0.4662, 0.4595], ["H", "2a", 0.1994, 0.1799, 0.4984], ["H", "2a", 0.2434, 0.343, 0.9755], ["H", "2a", 0.2704, 0.7711, 0.3363], ["H", "2a", 0.3241, 1.0073, 0.1942], ["H", "2a", 0.3149, 0.9682, 0.9379], ["H", "2a", 0.4424, 0.7576, 0.1434], ["H", "2a", 0.4392, 0.8718, 0.6072], ["H", "2a", 0.4469, 0.7268, 0.7739], ["H", "2a", 0.5052, 0.9047, 0.365]], "relaxed_in": "r²SCAN", "starting_structure": "a measured one from the Crystallography Open Database"}, "values": {"mean_charges_e": {"Li": 0.9, "B": 1.78, "N": -0.82, "H": -0.4}, "charges_of_unlike_sites_e": {"H1": -0.66, "H2": -0.67, "H3": -0.67, "H4": -0.65, "H5": -0.68, "H6": 0.4, "H7": -0.66, "H8": -0.68, "H9": -0.68, "H10": -0.68, "H11": -0.66, "H12": 0.41, "H13": -0.67, "H14": 0.4, "H15": 0.39, "H16": -0.67}, "mean_basin_volumes_Å3": {"Li": 3.6, "B": 3.9, "N": 14.9, "H": 9.0}}, "ground_state": {"method": "r²SCAN", "program": "our DFT code", "energy_above_hull_meV_per_atom": 94, "magnetic_order": "none"}, "notes_on_the_results": {"notes": ["The remaining notes are on the crystal's structure and ground state.", "Its volume ends 6% smaller than in the measured structure from which it began, which is beyond the usual error."]}, "run_times": {"this_property": ["Our DFT code, r²SCAN single point with Bader charges (48 atoms, 96 k-points): 18 s on 16 vCPUs (AMD EPYC)."]}}